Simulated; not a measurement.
{"formula": "Ca3GeS4", "space_group": "Pmm2", "property": "orbital make-up of the electronic states", "method": {"name": "r²SCAN, with Löwdin's projections of the states", "program": "our DFT code", "known_error": "In our tests on 61 crystals, our DFT code and VASP agreed within 0.05 eV on a centre and 1 point on a share nine times in ten, but another choice of orbitals often changes a share by 10 to 60% of itself, and typically moves a centre by 0.1 eV, or by 0.3 for an early metal's d and 0.7 for a metal's p."}, "notes": ["Our DFT code projects the states on free atoms' orbitals, made orthogonal by Löwdin's method, and our own script averages over energy, so counts and shares are approximate.", "A shell's centre is the mean energy of the middle 80% of its filled states, over all its element's atoms, and its marks are the means around their 10% and 90% points. Its count includes its share of the bonds, so a formally empty shell has one too.", "Energies are from the valence-band top, and states are counted down to −17 eV. A shell may have gaps between its marks, so its centre is a mean and needn't be a level. Weight in a distant band can pull a mark far out, and the centre too.", "The shares of the highest filled and the lowest empty state are means over any states that are degenerate with them. Those within 0.3 eV can differ, since a flatter band nearby can outweigh that state.", "The rest of the states lies in shells that aren't named, such as most elements' outer s, or in no orbital, as between the atoms. Most metals' empty p shells aren't projected on, so their neighbours' counts and shares take in part of that weight.", "The empty d shell of Ca is projected on for the shares, and not for the counts.", "The d shell of Ca is wide enough to take in part of the neighbours' states, so its weight in the filled states can be too high.", "The remaining notes are on the crystal's structure and ground state.", "The gap in r²SCAN is typically 20 to 30% too narrow, by our tests."], "values": {"filled_shells": {"Ge 4s": {"electrons_per_atom": 1.9, "centre_eV": -6.51, "lower_mark_eV": -10.7, "upper_mark_eV": -0.7}, "Ge 4p": {"electrons_per_atom": 1.8, "centre_eV": null, "lower_mark_eV": null, "upper_mark_eV": -1.4}, "S 3p": {"electrons_per_atom": 5.2, "centre_eV": -2.53, "lower_mark_eV": -4.0, "upper_mark_eV": -1.5}}, "shares_within_0.3_eV_of_the_valence_band_top_percent": {"S 3p": 52, "Ge 4s": 30, "Ge 4p": 8, "Ca 3d": 7, "the rest": 4}, "shares_within_0.3_eV_of_the_conduction_band_bottom_percent": {"Ge 4p": 74, "S 3p": 8, "Ge 4s": 1, "Ca 3d": 1, "the rest": 16}, "shares_of_the_highest_filled_state_percent": {"S 3p": 52, "Ge 4s": 33, "Ca 3d": 7, "Ge 4p": 3, "the rest": 5}, "shares_of_the_lowest_empty_state_percent": {"Ge 4p": 75, "S 3p": 7, "Ge 4s": 1, "the rest": 17}}, "structure": {"cell": {"a": 3.962, "b": 11.329, "c": 4.04}, "sites": [["Ca", "1a", 0, 0, 0], ["Ca", "2h", 0.5, 0.2525, 0.4954], ["Ge", "1b", 0, 0.5, 0.0275], ["S", "1c", 0.5, 0, 0.4998], ["S", "1d", 0.5, 0.5, 0.415], ["S", "2g", 0, 0.2529, 0.9978]], "relaxed_in": "r²SCAN", "starting_structure": "a calculated one from the Open Quantum Materials Database"}, "ground_state": {"method": "r²SCAN", "program": "our DFT code", "energy_above_hull_meV_per_atom": 61, "magnetic_order": "none"}, "notes_on_the_results": {"notes": ["Part of Ge 4p lies far down, among the s bands, which pull its lower mark down to −12.4 eV, and can pull its centre too, which comes out at −4.31 eV, so neither is given as a value."]}, "run_times": {"this_property": ["Our DFT code, r²SCAN single point with density of states, 2 runs (8 atoms, 126 k-points, 980-point k-mesh for the density of states): 17 to 21 s each on 16 vCPUs (AMD EPYC).", "Of these, the runs added for the analysis of the shells (methods run: r²SCAN) used 5.6 vCPU-minutes.", "Of these, the runs added for the analysis of the band edges (methods run: r²SCAN) used 4.5 vCPU-minutes.", "A calculation may also rest on runs that weren't added for it."]}}